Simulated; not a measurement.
{"formula": "Cu4In", "space_group": "I4/m", "property": "relaxed structure and formation energy", "method": {"name": "r²SCAN", "program": "dft", "known_error": "On alloys and other crystals with few anions or none in our tests, it missed measured formation enthalpies by 0.05 eV per atom and volumes by 1.5% on average. Its competing phases and elements may have used any of our builds. Put on one zero, their energies agreed within 0.13 meV per atom in nine of ten, but about one magnetic run in fifty ended in another state."}, "notes": ["A learned potential took the relaxation's first steps, and DFT finished it. No distortion of lower symmetry was looked for, except any that an order of spins or orbitals brings, so the crystal may be unstable against one.", "The hull is built from a list of measured and predicted phases of these elements, in the same method. Most of those were relaxed by a learned potential and then loosely by DFT, which in a few left the potential's cell as it was.", "In our tests the cohesive energies of 22 transition metals missed by 0.4 eV per atom on average, and a compound carries its elements' errors in proportion.", "The states at the Fermi level are averaged over about 0.1 eV.", "The formation energy is relative to fcc Cu and tetragonal In."], "values": {"formation_energy_eV_per_atom": 0.015, "energy_above_hull_meV_per_atom": 40, "cohesive_energy_eV_per_atom": 3.58, "band_gap_eV": 0.0, "states_at_fermi_level_per_eV_per_atom": 0.29, "unenhanced_sommerfeld_coefficient_mJ_per_K2_per_mol_of_atoms": 0.69, "density_g_per_cm3": 9.17, "volume_Å3_per_atom": 13.36, "magnetic_order": "none", "dimensions_of_bonding": 3, "is_polar": false, "nearest_neighbours_Å": {"Cu–Cu": 2.54, "Cu–In": 2.68}, "neighbours": {"Cu": "9 Cu at 2.54 to 2.75 Å and 3 In (1 at 2.68 and 2 at 2.69 Å) [cuboctahedron]", "In": "12 Cu (4 at 2.68 and 8 at 2.69 Å) [cuboctahedron]"}, "shortest_distances_of_other_pairs_Å": {"In–In": 3.72}, "lowest_mixture_of_other_formulas": [{"formula": "Cu7In3", "space_group": "P-1", "share_of_atoms": 0.667, "formation_energy_eV_per_atom": -0.038, "structure_is_from": "the Materials Project"}, {"formula": "Cu", "share_of_atoms": 0.333}], "energy_above_that_mixture_meV_per_atom": 40}, "structure": {"cell": {"a": 5.99, "c": 3.723}, "sites": [["Cu", "8h", 0.1892, 0.4051, 0], ["In", "2a", 0, 0, 0]], "relaxed_in": "r²SCAN", "before_relaxation": {"source": "a calculated one from the Alexandria database", "space_group": "C2/m", "cell": {"a": 8.314, "b": 3.85, "c": 5.884, "beta": 132.44}, "sites": [["Cu", "4i", 0.1931, 0, 0.5998], ["Cu", "4i", 0.4086, 0, 0.2197], ["In", "2a", 0, 0, 0]]}}, "notes_on_the_results": {"notes": ["The crystal's relaxation began in space group C2/m with 5 atoms in the primitive cell, and ended within 0.03 Å of the higher symmetry of space group I4/m.", "Another structure of this formula, one from Alexandria in space group Imma, lies 2 meV per atom above the crystal, which counts as a tie, and has nearly the same volume.", "No lower state came from starting with parallel spins."]}, "run_times": {"relaxation_and_ground_state": ["The learned potential PET-MAD, first guess at the structure, which DFT may not use (5 atoms): 10 s on 4 vCPUs (Intel Xeon).", "r²SCAN single point, 4 runs (5 atoms): from 9 s (144 k-points, spin-polarised) to 15 s (500 k-points, spin-polarised, light settings) on 4 vCPUs (AMD EPYC), summing to 49 s.", "r²SCAN relaxation, 2 runs (5 atoms): 13 s (600 k-points, 8 steps) and 19 s (1,296 k-points, 9 steps) on 16 vCPUs (AMD EPYC).", "r²SCAN single point with band energies (5 atoms, 768 k-points, bands at 814 k-points): 10 s on 16 vCPUs (AMD EPYC).", "Together these used 15 vCPU-minutes."]}}